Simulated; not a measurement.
{"formula": "C11H9F2N5OS", "space_group": "P-1", "property": "effective masses", "method": {"name": "r²SCAN+rVV10 without spin–orbit coupling or phonons, as the bare bands' conductivity masses, averaged over each edge's carriers at 300 K", "program": "The DFT code and BoltzTraP2 26.3.1"}, "notes": ["A carrier's mass is the harmonic mean over directions.", "The distance to the next band is the least at one k-point, among the states within 0.1 eV of the edge.", "A density-of-states mass gives the effective density of states at 300 K, and can lie under the conductivity mass where a band isn't parabolic.", "Values are capped at 50 mₑ. A heavier mass is only rough, and the interpolation's noise can make it far too light.", "Coordinates of k are in the reciprocal axes of the conventional cell."], "caution": "Some of these results are doubtful; see the notes after them.", "values": {"electron_mass_mₑ": 7.0, "electron_masses_by_direction_mₑ": {"at 16° from [01−1]": 3.9, "at 7° from [011]": 6.3, "at 4° from the normal to the bc plane": "over 50"}, "electron_density_of_states_mass_mₑ": 7.6, "effective_density_of_conduction_states_at_300_K_per_cm3": 5.3e+20, "conduction_bottom_at": "zone-boundary point k = (0.5, 0, −0.5)", "distance_to_the_next_conduction_band_eV": 0.01, "hole_mass_mₑ": 20, "hole_masses_by_direction_mₑ": {"at 22° from b": 11, "at 18° from the normal to the bc plane": 26, "at 17° from [011]": "over 50"}, "hole_density_of_states_mass_mₑ": 14, "effective_density_of_valence_states_at_300_K_per_cm3": 1.3e+21, "valence_top_at": "zone-boundary point k = (0, 0.5, −0.5)", "distance_to_the_next_valence_band_eV": 0.0}, "structure": {"cell": {"a": 7.837, "b": 8.25, "c": 9.718, "alpha": 103.53, "beta": 98.15, "gamma": 100}, "sites": [["C", "2i", 0.0129, 0.0859, 0.2527], ["C", "2i", 0.0614, 0.0856, 0.7427], ["C", "2i", 0.0777, 0.75, 0.9208], ["C", "2i", 0.1933, 0.642, 0.4966], ["C", "2i", 0.2086, 0.1504, 0.861], ["C", "2i", 0.239, 0.818, 0.5158], ["C", "2i", 0.2945, 0.5637, 0.5786], ["C", "2i", 0.3269, 0.3205, 0.8995], ["C", "2i", 0.3852, 0.9125, 0.6209], ["C", "2i", 0.4391, 0.6643, 0.6803], ["C", "2i", 0.486, 0.8401, 0.7072], ["H", "2i", 0.0839, 0.4839, 0.1154], ["H", "2i", 0.0802, 0.5683, 0.4153], ["H", "2i", 0.1443, 0.3595, 0.2311], ["H", "2i", 0.2027, 0.0284, 0.4378], ["H", "2i", 0.2528, 0.4216, 0.9211], ["H", "2i", 0.2631, 0.4267, 0.5625], ["H", "2i", 0.3919, 0.3368, 0.8101], ["H", "2i", 0.4271, 0.3353, 0.9937], ["H", "2i", 0.4047, 0.0827, 0.2087], ["O", "2i", 0.1401, 0.1905, 0.3357], ["N", "2i", 0.003, 0.8272, 0.3417], ["N", "2i", 0.0566, 0.3774, 0.1516], ["N", "2i", 0.0928, 0.893, 0.8669], ["N", "2i", 0.1489, 0.904, 0.4329], ["N", "2i", 0.2258, 0.0391, 0.9349], ["S", "2i", 0.2203, 0.7442, 0.0638], ["F", "2i", 0.4294, 0.0818, 0.6345], ["F", "2i", 0.4583, 0.4129, 0.2447]], "relaxed_in": "r²SCAN+rVV10", "starting_structure": "a measured one from the Crystallography Open Database"}, "ground_state": {"method": "r²SCAN+rVV10", "program": "dft", "energy_above_hull_meV_per_atom": 320, "magnetic_order": "none"}, "notes_on_the_results": {"notes": ["Electrons, whose edge lies at the zone-boundary point k = (0.5, 0, −0.5): 3.91 mₑ at 16° from [01−1], 6.34 at 7° from [011] and 58 at 4° from the normal to the bc plane, with a harmonic mean of 6.97. Their density-of-states mass, with all bands and valleys, is 7.62 mₑ. At the edge's own wavevector, the next band lies 0.18 eV higher. Among the states within 0.1 eV of the edge, that vertical distance falls to about 0.01 eV.", "The valence band comes within 0.02 eV of its top at the zone-boundary point k = (0.5, 0, −0.5) too.", "Holes, whose edge lies at the zone-boundary point k = (0, 0.5, −0.5): 10.6 mₑ at 22° from b, 26.0 at 18° from the normal to the bc plane and 54 at 17° from [011], with a harmonic mean of 19.8. Their band comes within 0.02 eV of that edge at the zone-boundary point k = (0.5, 0, −0.5), where the gap counts as direct. Their density-of-states mass, with all bands and valleys, is 13.6 mₑ. At the edge's own wavevector, the next band lies 0.12 eV lower. Among the states within 0.1 eV of the edge, that vertical distance falls to zero.", "HSE06 puts the conduction bottom at zone-boundary point k = (0, 0, 0.5), so the electrons' masses may differ from these.", "HSE06 puts the valence top at zone-boundary point k = (0, 0, 0.5), so the holes' masses may differ from these.", "The remaining notes are on the crystal's structure and ground state.", "In our tests on crystals of molecules, so narrow a gap in r²SCAN+rVV10 was typically 25 to 40% narrower than HSE06's, which may itself be too narrow."], "on_the_method": {"known_error": "We have no test on crystals of molecules or on bands as narrow as its electrons' and holes', whose masses depend strongly on the functional, and whose real carriers often hop as small polarons."}}, "run_times": {"this_property": ["r²SCAN+rVV10 single point with band energies, 5 runs (58 atoms, 18 k-points): from 18 s (bands at 2 k-points) to 94 s (bands at 308 k-points) on 16 vCPUs, summing to 3.3 min.", "BoltzTraP2, band interpolation and Boltzmann transport (58 atoms, 8 bands, 326 irreducible k-points): 3 s on 4 vCPUs (AMD EPYC).", "Together these used 53 vCPU-minutes."]}}